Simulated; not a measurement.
{"molecule": "BiMe2", "what": "The cross section and rate for the ionisation of dimethylbismuth by electrons, with its polarisability, in the gas", "formula": "C2H6Bi", "ligands": {"Me": "methyl"}, "about": "Each species is calculated as one molecule in vacuum, in its lowest form found. Molecules are chosen to fill series, and some have never been made.", "series": ["The ions of MMe2, in the gas", "The ions of BiX2, in the gas", "The ions of BiMeₙ, in the gas"], "method": {"structure": "The lowest form found of the neutral, a doublet, from starts that the learned potential OrbMol-v2 proposed. It was relaxed in ωB97X-D3(BJ), in PySCF.", "cross_section": "The binary-encounter-Bethe (BEB) model of Kim and Rudd (Phys. Rev. A 50, 3954), a formula with no fitted constant, on the binding and kinetic energies of Hartree–Fock orbitals from PySCF 2.15.1. Those are in def2-TZVP. The level with the largest share (93%) of the orbital that ωB97X-D3(BJ)'s ion lacks is moved to ωB97M-V's vertical ionisation energy, as is any that lies above that, and the others keep Hartree–Fock's energies, which are often too deep. The rates depend strongly on those levels, so they're rougher than the peak. It's the total over all the ions that a collision gives, but leaves out excitation followed by autoionisation. Orbitals of like energies are listed together. Atoms beyond Ne have that basis uncontracted, and SBKJC core potentials, after Huo and Kim (Chem. Phys. Lett. 319, 576). Ionisation from those cores is left out.", "on_G₀W₀'s_levels": "The same sum, on ωB97X-D3(BJ)'s orbitals in that basis, with their binding energies from PySCF's G₀W₀ (density-fitted, by analytic continuation), and with no level moved. Each estimates a band of the photoelectron spectrum, without spin–orbit coupling, though beyond about 20 eV a real band often breaks up into satellites. Levels that DFT puts deeper than 40 eV only keep DFT's energies, and are marked so. A level's make-up is Löwdin's, in the free atoms' orbitals. Each spin has levels of its own, which only roughly stand for the ion's multiplets.", "dipole_and_polarisability": "ωB97M-V without its VV10 term, in PySCF, with all electrons in x2c-TZVPPall and diffuse functions. The polarisability is the electronic part alone, from the dipole in small static fields."}, "checks_against_measurements": ["On 13 measured peak cross sections of main-group molecules (etchants, CO2 and halides of Si, Ga, Ge and Sn), BEB on Hartree–Fock's levels is off by a mean of 1.54 Å² (20.6%), and it misses the limits that were set beforehand (20% in values, 50% in their differences, and 85% of those with the right sign). Its mean signed error is -9.8%, and its largest is 3.71 Å². Its differences between related molecules are 38% off, and 10 of the 11 that are clearly not zero have the right sign. On those 13, BEB on G₀W₀'s levels is off by 22.7%, and misses the limits too. On 7 more (alcohols, oxides of nitrogen and C2H2), which are too few to judge, the two are off by 12.5% and 20.6%, or 16.1% and 19.5% with a rough value for SiMe4.", "The rates, and the cross sections away from the peak, aren't checked.", "On 240 measured photoelectron bands up to 20 eV, of 50 small closed-shell molecules with no metal (matched in order), G₀W₀ is off by a mean of 0.24 eV (1.6%) and at most 1.0 eV, which passes the limit of 3% that was set beforehand. On 58 measured first bands of closed shells, many with heavy atoms, G₀W₀ is off by a mean of 0.15 eV (1.3%) and at most 0.5 eV, which passes the limit of 3% that was set beforehand. Radicals' aren't checked.", "On 16 measured polarisabilities (of hydrides, halides, three metallocenes and OsO4), ωB97M-V is off by a mean of 0.31 Å³ (3.6%), which passes the limit of 6% that was set beforehand, as do its trends. It had no case like this one, so this counts as unchecked."], "vertical_ionisation_energy_eV": {"ωB97M-V": 7.18, "PBE0-D3(BJ)": 7.2, "r²SCAN-D4": 7.28, "B2GP-PLYP-D3(BJ)": 7.16, "CCSD(T)": 7.15}, "Hartree–Fock_orbitals_[binding_eV,kinetic_eV,electrons]": [[7.7, 10.8, 1, "moved to the ionisation energy"], [9.2, 19.0, 1], [9.4, 19.0, 1], [10.5, 23.5, 2], [14.8, 26.2, 4], [15.2, 24.5, 4], [18.0, 14.2, 1], [19.5, 14.6, 1], [24.8, 33.2, 2], [25.7, 28.9, 2], [305.2, 436.0, 4]], "BEB_cross_section_Å²": {"8 eV": 0.215, "10 eV": 0.878, "12 eV": 1.92, "15 eV": 3.32, "20 eV": 5.93, "30 eV": 9.19, "50 eV": 11.3, "70 eV": 11.3, "100 eV": 10.5, "200 eV": 7.86, "500 eV": 4.4, "1000 eV": 2.61}, "its_peak": {"eV": 60, "Å²": 11.4}, "BEB_rate_coefficient_for_Maxwellian_electrons_m³_per_s": {"kT = 2 eV": {"value": 1e-15, "with_the_methods'_highest_and_lowest_ionisation_energies": [9.9e-16, 1.1e-15]}, "kT = 3 eV": {"value": 5.5e-15, "with_the_methods'_highest_and_lowest_ionisation_energies": [5.3e-15, 5.5e-15]}, "kT = 5 eV": {"value": 2.5e-14, "with_the_methods'_highest_and_lowest_ionisation_energies": [2.5e-14, 2.5e-14]}, "kT = 10 eV": {"value": 1e-13, "with_the_methods'_highest_and_lowest_ionisation_energies": [1e-13, 1e-13]}}, "on_G₀W₀'s_levels": {"G₀W₀_levels_[binding_eV,kinetic_eV,electrons,make-up]": [[7.5, 11.2, 1, "95% Bi 6p"], [9.1, 20.3, 1, "43% Bi 6p, 36% C 2p"], [9.4, 20.4, 1, "43% Bi 6p, 37% C 2p"], [10.2, 24.3, 2, "65% C 2p, 26% Bi 6p"], [13.8, 26.6, 4, "59% C 2p, 38% H 1s"], [14.2, 24.7, 4, "59% C 2p, 36% H 1s"], [16.9, 15.6, 1, "60% Bi 6s, 26% C 2p"], [17.8, 16.6, 1, "59% Bi 6s, 23% C 2p"], [21.8, 34.1, 2, "52% C 2s, 41% H 1s"], [22.4, 27.7, 2, "46% C 2s, 33% H 1s"], [279.2, 435.5, 4, "99% C 1s", "DFT's"]], "BEB_cross_section_Å²": {"8 eV": 0.115, "10 eV": 0.729, "12 eV": 1.8, "15 eV": 3.42, "20 eV": 6.28, "30 eV": 9.86, "50 eV": 12.1, "70 eV": 12.1, "100 eV": 11.2, "200 eV": 8.34, "500 eV": 4.66, "1000 eV": 2.77}, "its_peak": {"eV": 60, "Å²": 12.2}, "BEB_rate_coefficient_for_Maxwellian_electrons_m³_per_s": {"kT = 2 eV": 9.3e-16, "kT = 3 eV": 5.3e-15, "kT = 5 eV": 2.6e-14, "kT = 10 eV": 1.1e-13}, "agreement": "Its first level, at 7.50 eV, is 2% above ωB97M-V's vertical ionisation energy without its spin–orbit shift. Its peak is 7% above that on Hartree–Fock's levels, and its rate at kT = 3 eV is 4% below theirs."}, "in_ωB97M-V": {"dipole_moment_D": 0.03, "mean_polarisability_Å³": 11.6}, "atoms_in_ωB97X-D3(BJ)_Å": "Bi 0.000 0.000 0.000; C 0.480 -0.944 -1.973; H -0.370 -0.824 -2.648; H 0.690 -2.005 -1.840; H 1.352 -0.453 -2.407; C -0.297 2.010 -0.943; H -1.098 1.947 -1.681; H 0.624 2.315 -1.440; H -0.560 2.745 -0.182", "run_times": ["ωB97X-D3(BJ) relaxations of a neutral species, with its vibrations, and its single points in four functionals and with spin–orbit coupling, and its ions at that structure, its Hartree–Fock orbitals and its dipole in small fields, in PySCF (9 atoms): 517 s on 4 vCPUs (AMD EPYC).", "ωB97X-D3(BJ) single points of a neutral and its cation, with the neutral's Hartree–Fock orbitals and G0W0 levels, in PySCF (9 atoms): 32 s on 4 vCPUs (AMD EPYC)."]}